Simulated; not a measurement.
{"formula": "RbSc(SeO3)2", "space_group": "P6_3mc", "property": "electric field gradients and quadrupole couplings", "method": {"name": "r²SCAN", "program": "dft", "known_error": "In our tests on 74 crystals, 83 quadrupole couplings of various elements lay typically 10% from the measured ones, and within 25% four times in five, though small ones can be far off."}, "notes": ["The gradients are for atoms at rest. Vzz is the tensor's principal value of largest size. A coupling is the size of eQVzz/h, for the isotope's tabulated quadrupole moment Q (Stone, IAEA, INDC(NDS)-0833, 2021). A site's number counts its element's sites in the structure's order.", "The remaining notes are on the crystal's structure and ground state.", "The gap in r²SCAN is typically 20 to 30% too narrow, by our tests."], "structure": {"cell": {"a": 5.622, "c": 12.263}, "sites": [["Rb", "2b", "1/3", "2/3", 0], ["Sc", "2b", "1/3", "2/3", 0.3092], ["Se", "2a", 0, 0, 0.3441], ["Se", "2b", "1/3", "2/3", 0.6527], ["O", "6c", 0.1559, 0.8441, 0.4084], ["O", "6c", 0.4904, 0.5096, 0.7119]], "relaxed_in": "r²SCAN", "starting_structure": "a measured one from the Crystallography Open Database"}, "values": {"sites": {"Rb": {"Vzz_1e21_V_per_m2": 1.72, "asymmetry": 0.0, "isotope": "87Rb", "quadrupole_coupling_size_MHz": 5.57, "highest_NQR_line_MHz": 2.78}, "Sc": {"Vzz_1e21_V_per_m2": 1.58, "asymmetry": 0.0, "Vzz_axis": "along c", "isotope": "45Sc", "quadrupole_coupling_size_MHz": 8.41, "highest_NQR_line_MHz": 1.8}, "Se1": {"Vzz_1e21_V_per_m2": -34.9, "asymmetry": 0.0}, "Se2": {"Vzz_1e21_V_per_m2": -36.0, "asymmetry": 0.0}, "O1": {"Vzz_1e21_V_per_m2": 13.6, "asymmetry": 0.03, "isotope": "17O", "quadrupole_coupling_size_MHz": 8.42, "highest_NQR_line_MHz": 2.53}, "O2": {"Vzz_1e21_V_per_m2": 13.5, "asymmetry": 0.04, "isotope": "17O", "quadrupole_coupling_size_MHz": 8.38, "highest_NQR_line_MHz": 2.51}}}, "ground_state": {"method": "r²SCAN", "program": "dft", "energy_above_hull_meV_per_atom": 0, "magnetic_order": "none"}, "run_times": {"this_property": ["r²SCAN single point with electric field gradients (20 atoms, 147 k-points): 18 s on 4 vCPUs (AMD EPYC)."]}}